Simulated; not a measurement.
{"formula": "Sr2ZnNpS5", "space_group": "Cmc2_1", "property": "band gap", "method": {"name": "HSE06, without phonons or spin–orbit coupling", "program": "dft", "known_error": "We have no test on such magnets, and in our tests on four magnetic dioxides of actinides HSE06 missed the measured gap by 0.3 eV on average."}, "notes": ["Whether the gap is direct is judged in the zone of the magnetic cell, which is twice as large as the crystal's primitive cell and folds its bands.", "Spin–orbit coupling, which is left out, splits a partly filled f shell, and may change this gap markedly.", "The remaining notes are on the crystal's structure and ground state.", "A partly filled 5f shell has several states in r²SCAN, and a calculation can end in one that is up to 0.1 eV per atom above the lowest, with another gap and another ranking of the magnetic orders.", "The ground state's moments on neptunium are the spins alone, without the orbital moments that spin–orbit coupling brings. The real moments on neptunium, and their order, may be quite different, or they may vanish.", "r²SCAN puts the filled 5f levels of neptunium too high and the empty ones too low, so the real gap may be much wider than r²SCAN's.", "r²SCAN can choose the wrong magnetic order, or give one to a crystal that really has none."], "caution": "The crystal's structure or ground state is in some doubt; see the notes after the results.", "values": {"band_gap_eV": 2.35, "gap_type": "indirect", "least_direct_gap_eV": 2.54, "band_gap_with_spin_orbit_eV": null}, "structure": {"cell": {"a": 4.026, "b": 17.343, "c": 12.432}, "sites": [["Sr", "4a", 0, 0.107, 0], ["Sr", "4a", 0, 0.1222, 0.3605], ["Zn", "4a", 0, 0.4462, 0.2468], ["Np", "4a", 0, 0.2047, 0.6624], ["S", "4a", 0, 0.0496, 0.6469], ["S", "4a", 0, 0.2899, 0.0157], ["S", "4a", 0, 0.309, 0.3103], ["S", "4a", 0, 0.3561, 0.6763], ["S", "4a", 0, 0.4976, 0.9099]], "relaxed_in": "r²SCAN", "starting_structure": "a calculated one from the Alexandria database"}, "ground_state": {"method": "r²SCAN", "program": "dft", "energy_above_hull_meV_per_atom": 17, "band_gap_eV": 1.25, "band_gap_with_spin_orbit_eV": 1.11, "magnetic_order": "antiferromagnetic", "kind_of_order_is_decided_in_this_method": false}, "notes_on_the_results": {"notes": ["HSE06 with spin–orbit coupling isn't set up here for magnets. The change that the coupling makes in r²SCAN would leave a gap of 2.21 eV, but what it does to this partly filled shell there needn't hold in HSE06.", "The remaining notes are on the crystal's structure and ground state.", "The magnetic order is undecided, since the lowest states are too close to rank with confidence.", "The gap depends on the order: in r²SCAN and on the same k-points, another state, with a net moment of 3.0 μB per formula unit, has a gap that is 0.10 eV narrower.", "The ground state's band edges weren't searched for again with spin–orbit coupling, so its gap with that may be too wide."]}, "run_times": {"this_property": ["HSE06 single point with band energies, 2 runs (36 atoms, 10 k-points, bands at 8 k-points, spin-polarised): 21 to 22 min each on 32 vCPUs (Intel Xeon).", "PBEsol+U single point, with its SCF unconverged (36 atoms, 4 k-points, spin-polarised): 2.8 min on 4 vCPUs (Intel Xeon).", "PBEsol+U single point, 2 runs (36 atoms, 4 k-points, spin-polarised): 71 s to 5.5 min each on 4 vCPUs (Intel Xeon).", "PBEsol+U search for the lowest filling of the orbitals (36 atoms, 4 k-points, spin-polarised, light settings): 5.7 min on 16 vCPUs (Intel Xeon).", "Together these used 25 vCPU-hours."]}}